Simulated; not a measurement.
{"what": "The passage of one Ti atom through monolayer GaSe with no defect.", "series": ["Metals through monolayer GaSe with no defect (the metal changes)", "Ti through openings in monolayer GaSe (the opening changes)", "Ti through sheets with no defect (the sheet changes)"], "method": "Plane-wave PAW DFT in our DFT code, with a smooth cutoff about 450 eV, Gaussian smearing of 0.01 eV, a dipole correction and a search for lower electronic states at each minimum and top. Structures, and every value that names no other method, are from r²SCAN+rVV10 on Γ alone, at its own lattice constant. The values of HSE06+rVV10, rev-vdW-DF2, RPBE are single points at those structures, and not their own minima or saddles. HSE06's rVV10 has our DFT code's own fitted damping. RPBE has no dispersion. Each value under energies includes the change that r²SCAN+rVV10 gave on a Γ-centred 3×3 k-mesh. The periodic cell is neutral, with one guest, and the sheet free-standing, with no substrate, metal film or field. Energies are static, with no zero-point or thermal terms, and with collinear spin and no spin–orbit coupling.", "search": "The learned potential PET-MAD-S 1.6 proposed the structures: it dropped the atom on up to ten spots of each face (or of one, where they're alike) and put it at 16 random places in the sheet, all within 2.8 Å of the cell's middle, and relaxed 4 ways through, of which 1 had its minima relaxed in DFT. The minima and tops given here were then relaxed in r²SCAN+rVV10, with every atom free and the cell fixed, the tops by a climbing elastic band. The atom was also dropped on any of the usual sites that those lacked in r²SCAN+rVV10 itself. The path is the lowest over all those hops, which may be joined through copies by symmetry. Hops that looked far lower than the highest weren't climbed. No path was tried on which the atom stays behind in place of one of the sheet's, so a lower route may exist.", "lab_check": "The barriers are unchecked, as we found no measured one for a metal's passage through a known opening. Against related measurements, mostly on supported sheets or bulk crystals, r²SCAN+rVV10 missed two of our marks. Taking a top under the free atom's energy plus 0.3 eV as passable, it gave 4 of 5 reported outcomes (3 of them inferred with DFT's help), but not the only one that was blocked, Au at bilayer silica. For K on graphene it gave a binding 46% (0.46 eV) stronger, and a height just over 7% lower, than those on graphite, against marks of 25% and 7%. It met our marks on 6 bond lengths in graphene's holes (1.2% off on average; 4 are EXAFS fits of N-doped carbon powders) and on adatoms' sites and magnetism (5 of 6 right, but not Co's site).", "known_errors": "The search can miss a lower path or minimum. A second one, with other random starts and twice the effort, moved 5 of 58 random cases' barriers by over 0.1 eV: one down by 0.4 eV (53%), and four up by 8 to 14%. Another learned potential led DFT to a barrier over 0.1 eV lower in 2 of 27 (by 4 to 5%), and to such a deeper minimum in 1 of 28 (by 7% of its binding). Cells about twice as large moved 10 barriers by 0.05 eV on average (1.5% of their mean, but 45% of the smallest), and their binding energies by up to 7%, though the cases that depend most on the k-mesh weren't among them. In 4 cases VASP, on the same structures, differed by up to 0.02 eV in the barrier (at most 8%) and up to 0.13 eV in the binding energy (29% of that one).", "definitions": "A minimum counts if the guest has pulled none of the sheet's atoms from its place, or else only where no other was found. A landing is the lowest such one that an atom dropped from that side relaxed into, which can lie within the sheet, or at which the proposed paths stopped at over 2.9 Å from the middle on that side, if the way from there has the same top. A barrier is the path's top over that landing, so it leaves out the energy to get away again afterwards. The binding energy is the free atom's and the empty sheet's, less that of the deepest minimum that counts, which needn't lie on the path. A height is over the sheet's middle plane, as that lies about the atom. The solid metal is hcp Ti. An atom is out of its place if it has lost over half of its bonds or, except at a landing, if the guest has taken its site. Such exchanges weren't searched for, and can lie much deeper.", "empty_sheet": {"cell": "Ga32Se32", "unstrained_lattice_constant_A": 3.751, "faces_are_alike": true, "widest_straight_channel_radius_to_the_nuclei_A": 2.17, "cell_moment_muB": {"r²SCAN+rVV10": 0.0, "HSE06+rVV10": 0.0, "rev-vdW-DF2": 0.0, "RPBE": 0.0}, "highest_filled_and_lowest_empty_level_from_the_upper_vacuum_eV": {"r²SCAN+rVV10": [-6.15, -3.47], "HSE06+rVV10": [-6.45, -3.37]}}, "free_atom_moment_muB": {"r²SCAN+rVV10": 4.0, "HSE06+rVV10": 2.0, "rev-vdW-DF2": 3.47, "RPBE": 3.67}, "outcome": "A trap lies on the path, out of which the atom has to climb about 2.0 eV in r²SCAN+rVV10, more than the barrier from above. The highest hop stays outside the sheet, on one face, so the crossing itself is easier than the barrier. A negative barrier means that those single points put the top's structure under the landing's, so that they show no barrier at that structure.", "energies": {"barrier_from_above_eV": {"r²SCAN+rVV10": 0.02, "HSE06+rVV10": -0.01, "rev-vdW-DF2": -0.02, "RPBE": -0.03}, "binding_energy_eV": {"r²SCAN+rVV10": 2.47, "HSE06+rVV10": 2.31, "rev-vdW-DF2": 2.99, "RPBE": 2.41}, "top_over_the_free_atom_eV": {"r²SCAN+rVV10": -1.13, "HSE06+rVV10": -1.03, "rev-vdW-DF2": -1.52, "RPBE": -1.01}, "top_over_the_deepest_minimum_eV": {"r²SCAN+rVV10": 1.34, "HSE06+rVV10": 1.28, "rev-vdW-DF2": 1.47, "RPBE": 1.4}, "deepest_minimum_over_the_solid_metal_eV": {"r²SCAN+rVV10": 2.41}, "top_over_the_solid_metal_eV": {"r²SCAN+rVV10": 3.75}}, "agreement": {"barrier_from_above": "The 4 functionals span 0.05 eV, and differ in sign.", "binding_energy": "The 4 functionals span 0.68 eV (28% of r²SCAN+rVV10's value), and agree on the sign.", "top_over_the_free_atom": "The 4 functionals span 0.51 eV (45% of r²SCAN+rVV10's value), and agree on the sign."}, "landing_from_above": {"height_A": 4.25, "nearest_neighbours_A": {"Se": [2.78, 2.78, 2.78]}, "guest_hirshfeld_moment_muB": 2.89, "guest_bader_charge_e": 0.69, "largest_move_of_a_sheet_atom_A": 0.08, "cell_moment_muB": {"r²SCAN+rVV10": 4.0, "HSE06+rVV10": 4.0, "rev-vdW-DF2": 4.0, "RPBE": 4.0}, "highest_filled_and_lowest_empty_level_from_the_upper_vacuum_eV": {"r²SCAN+rVV10": [-3.68, -3.29], "HSE06+rVV10": [-3.63, -3.13]}}, "deepest_minimum": {"height_A": -0.0, "nearest_neighbours_A": {"Ga": [2.51, 2.51, 2.67, 2.67, 2.67, 2.67], "Se": [2.78, 2.78]}, "guest_hirshfeld_moment_muB": 1.35, "guest_bader_charge_e": 1.05, "sheet_bonds_opened": ["Ga–Ga from 2.43 to 3.13 Å"], "largest_move_of_a_sheet_atom_A": 0.39, "cell_moment_muB": {"r²SCAN+rVV10": 2.0, "HSE06+rVV10": 2.0, "rev-vdW-DF2": 2.0, "RPBE": 2.0}, "highest_filled_and_lowest_empty_level_from_the_upper_vacuum_eV": {"r²SCAN+rVV10": [-4.98, -3.96], "HSE06+rVV10": [-5.19, -3.77]}}, "top_of_the_path": {"height_A": 4.09, "nearest_neighbours_A": {"Se": [2.68, 2.68, 2.74]}, "guest_hirshfeld_moment_muB": 2.69, "guest_bader_charge_e": 0.84, "largest_move_of_a_sheet_atom_A": 0.32, "cell_moment_muB": {"r²SCAN+rVV10": 4.0, "HSE06+rVV10": 4.0, "rev-vdW-DF2": 4.0, "RPBE": 4.0}, "highest_filled_and_lowest_empty_level_from_the_upper_vacuum_eV": {"r²SCAN+rVV10": [-3.61, -3.2], "HSE06+rVV10": [-3.64, -3.04]}, "energy_of_bending_the_sheet_alone_eV": 0.4}, "lower_minimum_with_an_atom_of_the_sheet_out_of_its_place": {"under_the_deepest_that_counts_eV": 0.74, "height_A": -2.49, "from_the_axis_A": 1.89, "nearest_neighbours_A": {"Se": [2.35, 2.52, 2.55], "Ga": [2.51, 2.86]}, "sheet_bonds_opened": ["Ga–Se from 2.46 to 4.04 Å", "Ga–Se from 2.46 to 4.02 Å", "Ga–Se from 2.46 to 4.54 Å", "Ga–Ga from 2.43 to 4.07 Å", "Ga–Se from 2.46 to 3.83 Å"], "sheet_bonds_made": ["Ga–Ga from 3.75 to 2.58 Å", "Ga–Ga from 4.47 to 2.41 Å", "Ga–Ga from 3.75 to 2.48 Å"]}, "path": {"about": "From above to below, in r²SCAN+rVV10, without the finer mesh. Energies count from the landing from above, and the images' include the smearing's entropy.", "steps": [{"minimum_eV": 0.0, "height_A": 4.25, "nearest_neighbours_A": {"Se": [2.78, 2.78, 2.78]}}, {"hop": "climbed", "top_eV": 0.05, "images_height_A": [4.25, 4.09, 3.18, 3.25, 3.36], "images_eV": [0.0, 0.05, -0.33, -0.67, -1.0], "images_cell_moment_muB": [4.0, 4.0, 2.0, 2.0, 2.0]}, {"minimum_eV": -1.0, "height_A": 3.36, "nearest_neighbours_A": {"Ga": [2.36], "Se": [2.53, 2.53, 2.53]}}, {"hop": "climbed", "top_eV": -0.83, "images_height_A": [3.36, 3.16, 3.24, 2.98, 2.8], "images_eV": [-1.0, -0.85, -0.83, -1.04, -1.53], "images_cell_moment_muB": [2.0, 0.0, 0.0, 0.0, 0.0]}, {"minimum_eV": -1.53, "height_A": 2.8, "nearest_neighbours_A": {"Se": [2.3, 2.65, 2.65], "Ga": [2.55, 2.55]}}, {"hop": "climbed", "top_eV": -0.36, "images_height_A": [2.8, 2.41, 1.85, 1.53, 1.07, 0.82, 0.47], "images_eV": [-1.53, -0.98, -0.56, -0.6, -0.35, -0.66, -0.82], "images_cell_moment_muB": [0, 0, 0, 0, 0, 0, 0]}, {"minimum_eV": -0.82, "height_A": 0.47, "nearest_neighbours_A": {"Ga": [2.5, 2.5, 2.55, 2.63, 2.63, 2.68], "Se": [2.93, 2.96, 2.96, 2.99]}}, {"hop": "climbed", "top_eV": -0.63, "images_height_A": [0.47, 0.46, 0.24, 0.01, -0.0], "images_eV": [-0.82, -0.63, -0.87, -1.24, -1.25], "images_cell_moment_muB": [0.0, 0.0, 2.0, 2.0, 2.0]}, {"minimum_eV": -1.25, "height_A": -0.0, "nearest_neighbours_A": {"Ga": [2.51, 2.51, 2.67, 2.67, 2.67, 2.67], "Se": [2.78, 2.78]}}, {"hop": "climbed", "top_eV": -0.71, "images_height_A": [-0.0, -0.04, -0.08, -0.24, -0.45, -0.57, -0.64, -0.77, -0.8], "images_eV": [-1.25, -1.21, -1.1, -0.87, -0.73, -0.71, -0.77, -0.91, -0.97], "images_cell_moment_muB": [2.0, 2.0, 2.0, 2.0, 2.0, 2.0, 2.0, 2.0, 2.0]}, {"minimum_eV": -0.97, "height_A": -0.8, "nearest_neighbours_A": {"Ga": [2.44, 2.54, 2.55, 2.61, 2.93, 2.98], "Se": [2.75, 2.76, 2.84]}}, {"hop": "climbed", "top_eV": -0.4, "images_height_A": [-0.8, -0.98, -1.42, -1.78, -2.35, -2.8], "images_eV": [-0.97, -0.75, -0.4, -0.6, -0.87, -1.53], "images_cell_moment_muB": [2.0, 2.0, 2.0, 0.0, 0.0, 0.0]}, {"minimum_eV": -1.53, "height_A": -2.8, "nearest_neighbours_A": {"Se": [2.3, 2.65, 2.65], "Ga": [2.55, 2.55]}}, {"hop": "climbed", "top_eV": -0.83, "images_height_A": [-2.8, -3.24, -3.18, -3.12, -3.36], "images_eV": [-1.53, -0.83, -1.01, -0.87, -1.0], "images_cell_moment_muB": [0.0, 0.0, 0.0, 0.0, 2.0], "its_dips_relaxed": [{"minimum_eV": -1.99, "height_A": -2.49, "nearest_neighbours_A": {"Se": [2.35, 2.52, 2.55], "Ga": [2.51, 2.86]}}]}, {"minimum_eV": -1.0, "height_A": -3.36, "nearest_neighbours_A": {"Ga": [2.36], "Se": [2.53, 2.53, 2.53]}}, {"hop": "a copy of another by symmetry", "top_eV": 0.05, "images_height_A": [-3.36, -3.25, -3.18, -4.09, -4.25], "images_eV": [-1.0, -0.67, -0.33, 0.05, 0.0], "images_cell_moment_muB": [2.0, 2.0, 2.0, 4.0, 4.0]}, {"minimum_eV": 0.0, "height_A": -4.25, "nearest_neighbours_A": {"Se": [2.78, 2.78, 2.78]}}]}, "structures": {"about": "Cartesian positions in Å, from r²SCAN+rVV10, of the guest and of 24 of the sheet's atoms about its way.", "cell": [[15.003, 0.0, 0.0], [-7.501, 12.993, 0.0], [0.0, 0.0, 19.0]], "empty": ["Ga 0.00 2.17 1.22", "Ga 0.00 2.17 -1.22", "Se 1.88 1.08 2.37", "Se 1.88 1.08 -2.37", "Se 0.00 4.33 2.37", "Se 0.00 4.33 -2.37", "Ga 1.88 -1.08 1.22", "Ga 1.88 -1.08 -1.22", "Se 3.75 -2.17 2.37", "Se 3.75 -2.17 -2.37", "Ga 3.75 2.17 1.22", "Ga 3.75 2.17 -1.22", "Se -3.75 -2.17 2.37", "Se -3.75 -2.17 -2.37", "Ga -3.75 2.17 1.22", "Ga -3.75 2.17 -1.22", "Se -1.88 1.08 2.37", "Se -1.88 1.08 -2.37", "Ga 0.00 -4.33 1.22", "Ga 0.00 -4.33 -1.22", "Ga -1.88 -1.08 1.22", "Ga -1.88 -1.08 -1.22", "Se 0.00 -2.17 2.37", "Se 0.00 -2.17 -2.37"], "landing_from_above": ["Ti 0.00 0.00 4.23", "Ga 0.00 2.19 1.17", "Ga 0.00 2.18 -1.27", "Se 1.81 1.04 2.40", "Se 1.89 1.09 -2.39", "Se 0.00 4.33 2.37", "Se 0.00 4.36 -2.40", "Ga 1.90 -1.09 1.17", "Ga 1.89 -1.09 -1.27", "Se 3.75 -2.16 2.37", "Se 3.77 -2.18 -2.40", "Ga 3.76 2.17 1.25", "Ga 3.75 2.17 -1.20", "Se -3.75 -2.16 2.37", "Se -3.77 -2.18 -2.40", "Ga -3.76 2.17 1.25", "Ga -3.75 2.17 -1.20", "Se -1.81 1.04 2.40", "Se -1.89 1.09 -2.39", "Ga 0.00 -4.35 1.24", "Ga 0.00 -4.33 -1.20", "Ga -1.90 -1.09 1.17", "Ga -1.89 -1.09 -1.27", "Se 0.00 -2.09 2.39", "Se 0.00 -2.18 -2.39"], "deepest_minimum": ["Ti 0.31 -1.99 0.00", "Ga 0.08 2.11 1.23", "Ga 0.08 2.11 -1.22", "Se 1.92 1.21 2.60", "Se 1.92 1.21 -2.59", "Se -0.01 4.31 2.34", "Se -0.01 4.31 -2.34", "Ga 2.00 -1.00 1.56", "Ga 2.01 -1.01 -1.56", "Se 3.88 -2.19 2.59", "Se 3.89 -2.19 -2.60", "Ga 3.72 2.16 1.23", "Ga 3.72 2.16 -1.23", "Se -3.80 -2.17 2.37", "Se -3.80 -2.17 -2.36", "Ga -3.77 2.18 1.21", "Ga -3.77 2.18 -1.21", "Se -1.87 1.08 2.33", "Se -1.87 1.08 -2.33", "Ga -0.05 -4.29 1.32", "Ga -0.05 -4.29 -1.32", "Ga -1.86 -1.15 1.32", "Ga -1.86 -1.15 -1.32", "Se -0.14 -2.25 2.73", "Se -0.14 -2.25 -2.73"], "top_of_the_path": ["Ti -0.30 -0.17 4.10", "Ga 0.06 2.17 1.23", "Ga 0.06 2.17 -1.22", "Se 1.70 0.98 2.62", "Se 1.93 1.11 -2.39", "Se 0.01 4.34 2.37", "Se 0.01 4.34 -2.37", "Ga 1.91 -1.03 1.23", "Ga 1.91 -1.03 -1.22", "Se 3.76 -2.16 2.37", "Se 3.76 -2.16 -2.37", "Ga 3.71 2.14 1.22", "Ga 3.84 2.21 -1.23", "Se -3.75 -2.16 2.39", "Se -3.76 -2.17 -2.41", "Ga -3.83 2.19 1.22", "Ga -3.74 2.17 -1.21", "Se -1.88 1.07 2.32", "Se -1.85 1.10 -2.36", "Ga -0.02 -4.41 1.22", "Ga 0.01 -4.33 -1.21", "Ga -1.92 -1.11 1.16", "Ga -1.88 -1.09 -1.27", "Se -0.01 -2.16 2.32", "Se 0.03 -2.16 -2.36"]}, "run_times": ["relaxation with r²SCAN+rVV10 in our DFT code (4 atoms): 10 s on 8 vCPUs (AMD EPYC).", "starting structures, relaxed by the learned potential PET-MAD-S 1.6 (64 atoms): 26 s on 4 vCPUs (AMD EPYC).", "r²SCAN+rVV10 relaxations in our DFT code, with searches for lower electronic states, 15 runs (64 to 65 atoms): 45 to 718 s each on 16 vCPUs (AMD EPYC).", "a search for resting places and paths, by the learned potential PET-MAD-S 1.6 (65 atoms): 826 s on 8 vCPUs (AMD EPYC).", "r²SCAN+rVV10 climbing elastic band in our DFT code, with a search for lower electronic states at its top, 7 runs (65 atoms): 662 to 1,930 s each on 16 vCPUs (AMD EPYC).", "single points in our DFT code, with searches for lower electronic states, by r²SCAN+rVV10, rev-vdW-DF2, RPBE, 5 runs (1 to 65 atoms): 250 to 773 s each on 16 vCPUs (AMD EPYC).", "HSE06+rVV10 single point in our DFT code, started from r²SCAN+rVV10's, with searches for lower electronic states, 4 runs (64 to 65 atoms): 24 to 42 s each on one H200.", "single points in our DFT code, with searches for lower electronic states, by r²SCAN+rVV10 (64 atoms): 59 s on 16 vCPUs (AMD EPYC).", "HSE06+rVV10 single point in our DFT code, started from r²SCAN+rVV10's, with searches for lower electronic states (1 atoms): 15 s on one H100.", "r²SCAN+rVV10 single points of the free atom in our DFT code, from 2 starts of its spin, with searches for lower electronic states (1 atoms): 104 s on 8 vCPUs (AMD EPYC).", "rev-vdW-DF2 single points of the free atom in our DFT code, from 2 starts of its spin, with searches for lower electronic states (1 atoms): 72 s on 8 vCPUs (AMD EPYC).", "RPBE single points of the free atom in our DFT code, from 2 starts of its spin, with searches for lower electronic states (1 atoms): 42 s on 8 vCPUs (AMD EPYC).", "HSE06+rVV10 single points of the free atom in our DFT code, from 2 starts of its spin, with searches for lower electronic states (1 atoms): 213 s on 8 vCPUs (AMD EPYC).", "r²SCAN+rVV10 relaxation of the solid metal in our DFT code (2 atoms): 10 s on 8 vCPUs (AMD EPYC)."]}